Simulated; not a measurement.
{"formula": "BaMgInAl2", "space_group": "Imm2", "property": "optical response and colour of a metal", "method": {"name": "r²SCAN", "program": "dft", "known_error": "In our tests on 21 metals, its reflectance near 633 nm missed the measured one by 4 percentage points in the median, but by 19 to 28 in copper, TiN and AuAl₂, and in an earlier test by 38 in VN."}, "notes": ["The spectrum is that of independent particles, without local fields or spin–orbit coupling. The free electrons' damping isn't calculated, but taken as 0.1 eV. The transitions between bands are smeared by 0.1 eV, and their lifetimes, which would smooth peaks and dips, are left out.", "A reflectance is a flat surface's at normal incidence, and the colour is that of its mirror reflection in daylight. They and ε are means over polarisations. The film is free-standing and has that mean ε, and the sunlight is AM1.5G. The sphere is far smaller than the wavelength, and a value for a range is a mean over photon energy.", "The lowest plasmon is taken as the first energy at which ε₁ rises through zero with an ε₂ under 2, or under 5 if that zero is sharp. The strongest peak of energy loss can lie far higher. Over 8 eV ε₁ often grazes zero, so the plasmon can be many eV wide, and another zero could have counted. Its energy hasn't been tested against measurement."], "structure": {"cell": {"a": 4.651, "b": 4.721, "c": 12.073}, "sites": [["Ba", "2a", 0, 0, 0], ["Mg", "2b", 0, 0.5, 0.2568], ["In", "2a", 0, 0, 0.6161], ["Al", "2a", 0, 0, 0.3845], ["Al", "2b", 0, 0.5, 0.7579]], "relaxed_in": "r²SCAN", "starting_structure": "a calculated one from the Alexandria database"}, "values": {"unscreened_plasma_energy_of_free_electrons_eV": 3.83, "least_unscreened_plasma_energy_over_polarisations_eV": 2.67, "polarisation_of_plasmon_and_onset": "along a", "lowest_plasmon_eV": 11.14, "interband_onset_eV": null, "reflectance_percent": {"450 nm": 60, "550 nm": 55, "633 nm": 57, "650 nm": 57}, "permittivity_at_633_nm": {"ε1": 1.7, "ε2": 27}, "interband_ε2": {"0.5 eV": 29, "0.75 eV": 31, "1 eV": 26, "1.25 eV": 23, "1.5 eV": 21, "2 eV": 26, "3 eV": 16, "5 eV": 3.9}, "colour_CIELAB": {"L*": 80, "a*": 3, "b*": -3, "C*": 4}, "sunlight_absorbed_by_an_opaque_piece_percent": 43, "daylight_through_a_10_nm_film_percent": 20, "width_of_hyperbolic_range_eV": 0.0, "absorption_of_a_small_sphere_in_water_um2_per_um3": {"400 to 700 nm": 13, "700 to 1350 nm": 5.4}, "mean_interband_ε2_from_800_to_2500_nm": 27}, "ground_state": {"method": "r²SCAN", "program": "dft", "energy_above_hull_meV_per_atom": 31, "magnetic_order": "none"}, "notes_on_the_results": {"notes": ["The free electrons' plasma energy is 3.83 eV (4.4 along a, 4.1 along b and 2.7 along c). The plasmon is given for light polarised along a, where the crystal conducts best. That polarisation's ε₁ first rises through zero at 1.02 eV, but with an ε₂ of 20 that is too damped to count as a plasmon. The lowest zero that is sharp, or has little loss, is the plasmon at 11.14 eV.", "Up to 8 eV, the mean ε₂ of the transitions between bands has local peaks of 36 at 0.6 eV and 27 at 1.9 eV. For light polarised along a, the ε₂ of the transitions between bands is already over 1 at 0.3 eV, the lowest energy that is looked at, so no onset is given. A clear window, in which it stays under 1 just above the plasmon, is looked for only where the plasmon lies under 5 eV.", "At 633 nm, by axis, ε is 2.7 + 30i along a, 4.1 + 26i along b and −1.6 + 24i along c. Depending on the polarisation, it reflects 59% along a, 55% along b and 58% along c, a contrast of 3 points by the unrounded values.", "The absorption of a small sphere of it in water has no strong, clear peak between 0.5 and 5 eV, but rises to 117 μm² per μm³ by 5 eV. The sphere's plasmon needs ε₁ near −3.5 and a small ε₂.", "From 0.33 eV to 1.05 eV, ε₁ is negative for one polarisation and positive for another, and that is the widest of several such stretches. But to count as hyperbolic it has to be larger in size than ε₂ in both, and no such range is 0.05 eV wide. Within that stretch it comes nearest at 0.44 eV, where ε is −59 + 43i along a, −41 + 41i along b and 31 + 34i along c."]}, "run_times": {"this_property": ["r²SCAN single point with independent-particle optics (5 atoms, 480 k-points, 240-point k-mesh for the optics, 62 bands, k·p interpolation between the k-points): 57 s on 4 vCPUs (AMD EPYC)."]}}